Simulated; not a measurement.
{"formula": "ZrFe2SiC", "space_group": "Cmcm", "property": "Bader charges", "method": {"name": "r²SCAN, with Bader's analysis of the density", "program": "our DFT code", "known_error": "In our tests on over 100 crystals, our DFT code's and VASP's mean charges of an element differed by 0.01 e in the median, and by about 0.3 e at most, in perchlorates, where our DFT code's match a calculation with all the electrons."}, "notes": ["A Bader charge is not an oxidation state: in a salt it's usually smaller, and in an alloy it also counts how the atoms share the space.", "Our own script averages the atoms' charges, and gives any maximum of the density on a bond between two like atoms of a non-metal or metalloid to those atoms.", "Electrons between the atoms, as in an electride, count as an atom's unless the density has a maximum there.", "The remaining notes are on the crystal's structure and ground state.", "r²SCAN puts the magnetic metals Cr, Fe and Co too low in energy beside many of their compounds, so one that has been made can seem unstable, most of all where that element is among its competing phases.", "r²SCAN can give a metal moments that are too large, or that the real one lacks, and can choose the wrong order."], "structure": {"cell": {"a": 3.41, "b": 10.677, "c": 6.883}, "sites": [["Zr", "4c", 0, 0.4622, 0.25], ["Fe", "8f", 0, 0.1649, 0.054], ["Si", "4c", 0, 0.738, 0.25], ["C", "4a", 0, 0, 0]], "relaxed_in": "r²SCAN", "starting_structure": "a calculated one, made by putting other elements into a structure from the Materials Project or the Crystallography Open Database and relaxing it with the learned potential PET-OMat"}, "values": {"mean_charges_e": {"Zr": 1.89, "Fe": 0.09, "Si": -0.46, "C": -1.61}, "mean_basin_volumes_Å3": {"Zr": 12.7, "Fe": 11.5, "Si": 14.7, "C": 12.2}}, "ground_state": {"method": "r²SCAN", "program": "our DFT code", "energy_above_hull_meV_per_atom": 99, "magnetic_order": "antiferromagnetic"}, "run_times": {"this_property": ["Our DFT code, r²SCAN single point with Bader charges (20 atoms, 384 k-points, spin-polarised): 59 s on 16 vCPUs (AMD EPYC)."]}}